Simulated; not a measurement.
{"formula": "Ra2Cu2PuS5", "space_group": "C2/m", "property": "relaxed structure and formation energy", "method": {"name": "r²SCAN+rVV10", "program": "dft", "known_error": "On compounds of Pa to Cm in our tests, with or without rVV10, it missed over 50 measured formation enthalpies by 0.07 to 0.08 eV per atom and 147 volumes by 2.2% on average."}, "notes": ["DFT took every step of the relaxation. No distortion of lower symmetry was looked for, except any that an order of spins or orbitals brings, so the crystal may be unstable against one.", "The values with spin–orbit coupling rest on a further run, with no atom moved and the spins started along c. All the others leave it out. With Pa to Cm we haven't tested the coupling's effect on the formation energy against measurement, and it can differ much between functionals and between programs.", "The hull is built from a list of measured and predicted phases of these elements, in the same method. Most of those were relaxed by a learned potential and then loosely by DFT, which in a few left the potential's cell as it was.", "In our tests the cohesive energies of 22 transition metals missed by 0.4 eV per atom on average, and a compound carries its elements' errors in proportion.", "In our tests the cohesive energies of Th to Cm missed by up to 1 eV per atom.", "The density takes Pu's mass number as 244.", "A label such as S1 counts that element's sites, in the structure's order.", "The formation energy is relative to bcc Ra, fcc Cu, distorted δ-Pu (not its usual form, antiferromagnetic in r²SCAN+rVV10, unlike the real metal) and orthorhombic S₈.", "Our list of phases has no other structure of this formula, so none was compared.", "Nearly all the compounds of Ra from which the hull is built are copies of like elements' compounds, so a missing competing phase is likelier than usual.", "A partly filled 5f shell has several states in r²SCAN, and a calculation can end in one that is up to 0.1 eV per atom above the lowest, with another gap and another ranking of the magnetic orders.", "The moments on plutonium are the spins alone, without the orbital moment, which opposes the spin and is usually as large or larger. The real moments on plutonium, and their order, may be quite different, or they may vanish. With five 5f electrons plutonium's real moment is about 1 μB at most, and with six it is zero, so a larger spin here doesn't mean a larger real moment.", "Radium and plutonium have no stable isotopes, so this crystal is radioactive.", "r²SCAN+rVV10 can choose the wrong magnetic order, or give one to a crystal that really has none."], "structure": {"cell": {"a": 13.958, "b": 4.07, "c": 9.326, "beta": 115.66}, "sites": [["Ra", "4i", 0.1797, 0, 0.7006], ["Cu", "4i", 0.4514, 0, 0.7068], ["Pu", "2a", 0, 0, 0], ["S", "2d", 0, 0.5, 0.5], ["S", "4i", 0.1389, 0, 0.3073], ["S", "4i", 0.39, 0, 0.064]], "relaxed_in": "r²SCAN+rVV10", "before_relaxation": {"source": "a guess, made by putting other elements into another crystal's structure, with its cell estimated from like compounds, by learned potentials and a fit to DFT's volumes", "space_group": "C2/m", "cell": {"a": 14.026, "b": 4.176, "c": 9.527, "beta": 116.08}, "sites": [["Ra", "4i", 0.177, 0, 0.6998], ["Cu", "4i", 0.4466, 0, 0.7018], ["Pu", "2a", 0, 0, 0], ["S", "2d", 0, 0.5, 0.5], ["S", "4i", 0.1431, 0, 0.309], ["S", "4i", 0.3899, 0, 0.066]]}}, "values": {"formation_energy_eV_per_atom": -1.662, "energy_above_hull_meV_per_atom": 0, "cohesive_energy_eV_per_atom": 4.73, "band_gap_eV": 0.12, "gap_is_direct": false, "least_direct_gap_eV": 0.34, "density_g_per_cm3": 6.84, "volume_Å3_per_atom": 23.88, "magnetic_order": "ferromagnetic", "kind_of_order_is_decided_in_this_method": true, "net_moment_μB_per_formula_unit": 4.0, "formation_energy_with_spin_orbit_eV_per_atom": -1.665, "band_gap_with_spin_orbit_eV": 0.12, "dimensions_of_bonding": 3, "is_polar": false, "nearest_neighbours_Å": {"Cu–S": 2.3, "Pu–S": 2.68, "Ra–S": 3.14}, "neighbours": {"Ra": "8 S at 3.14 to 3.46 Å", "Cu": "4 S (1 at 2.30, 1 at 2.32 and 2 at 2.37 Å) and 2 Pu at 3.24 Å [CuS₄ tetrahedron, angles 105 to 119°]", "Pu": "6 S (2 at 2.68 and 4 at 2.76 Å) and 4 Cu at 3.24 Å [PuS₆ octahedron, angles 85 to 95°]", "S1": "2 Cu at 2.30 Å (180° apart) and 4 Ra at 3.14 Å", "S2": "2 Cu at 2.37 Å (119° apart), 1 Pu at 2.68 Å and 3 Ra (2 at 3.27 and 1 at 3.46 Å)", "S3": "1 Cu at 2.32 Å, 2 Pu at 2.76 Å and 3 Ra (1 at 3.39 and 2 at 3.43 Å)"}, "shortest_distances_of_other_pairs_Å": {"Ra–Cu": 3.77}, "lowest_mixture_of_other_formulas": [{"formula": "RaCu3S3", "space_group": "Pm-3n", "share_of_atoms": 0.467, "formation_energy_eV_per_atom": -0.919, "structure_is_by_analogy": true}, {"formula": "RaS", "space_group": "Fm-3m", "share_of_atoms": 0.2, "formation_energy_eV_per_atom": -2.289, "structure_is_by_analogy": true}, {"formula": "Pu2S3", "space_group": "Pnma", "share_of_atoms": 0.167, "formation_energy_eV_per_atom": -2.157, "structure_is_by_analogy": true}, {"formula": "RaPuS3", "space_group": "Pnma", "share_of_atoms": 0.167, "formation_energy_eV_per_atom": -2.08, "structure_is_by_analogy": true}], "energy_above_that_mixture_meV_per_atom": -69}, "notes_on_the_results": {"notes": ["Through its 8 S, Ra shares faces with 2 Ra, edges with 5 Ra, 5 Cu and 3 Pu, and corners with 2 Ra, 3 Cu and 3 Pu. Through its 4 S, Cu shares edges with 5 Ra and 2 Pu, and corners with 3 Ra and 3 Cu (Cu–S–Cu 119 to 180°). Through its 6 S, Pu shares edges with 6 Ra, 4 Cu and 2 Pu, and corners with 6 Ra.", "The relaxed crystal is itself among the listed phases, one built by analogy with a form of Ba₂Cu₂US₅.", "The band gap is indirect, from Γ to the zone-boundary point k = (0.5, 0.5, 0). Both edges of the gap belong to the majority spin. The least direct gap within one spin lies at the zone-boundary point k = (1, 0, −0.5). r²SCAN puts the filled 5f levels of plutonium too high and the empty ones too low, so the real gap may be much wider than r²SCAN's. Here k is in the reciprocal axes of the conventional cell.", "Spin–orbit coupling changes the gap by at most a third, and on average narrows the direct gaps by under a third of the least one, so the bands are taken not to be inverted by it."]}, "run_times": {"relaxation_and_ground_state": ["r²SCAN+rVV10 single point (10 atoms, 48 k-points, spin-polarised): 3.5 min on 4 vCPUs (Intel Xeon).", "r²SCAN+rVV10 single point, 10 runs (spin-polarised): from 41 s (10 atoms, 144 k-points, light settings) to 16 min (20 atoms, 80 k-points) on 16 vCPUs (Intel Xeon), summing to 53 min.", "r²SCAN+rVV10 relaxation, 3 runs (spin-polarised): from 5.0 min (10 atoms, 189 k-points, 7 steps) to 21 min (20 atoms, 48 k-points, 10 steps) on 16 vCPUs (Intel Xeon), summing to 38 min.", "r²SCAN+rVV10 relaxation (20 atoms, 48 k-points, spin-polarised, 7 steps): 25 min on 32 vCPUs (Intel Xeon).", "r²SCAN+rVV10 single point with band energies, 3 runs (10 atoms, spin-polarised): from 1.9 min (54 k-points, bands at 14 k-points) to 5.5 min (432 k-points, bands at 140 k-points) on 16 vCPUs (Intel Xeon), summing to 11 min.", "r²SCAN+rVV10+SOC single point with band energies, 2 runs (10 atoms, 54 k-points): 24 min (bands at 14 k-points) and 27 min (with a search for the band edges over many further k-points) on 16 vCPUs (Intel Xeon).", "Together these used 54 vCPU-hours."]}}